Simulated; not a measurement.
{"step": "CuI* → Cu* + I*", "covered_by": "I*, 10 in the cell, or 6.8 a nm²", "face": "θ-CuAl₂(001)", "about": "Part of a network of reactions for the thermal atomic layer deposition of CuAl2 on itself. The slab was cut from the crystal at rev-vdW-DF2's lattice (a = 6.044, c = 4.870 Å), and is 7.1 Å thick, with its lowest 55% of atoms held and Al outermost. In rev-vdW-DF2 it had the lowest surface energy of 29 endings of 9 low-index faces that aren't polar, each in its smallest cell, at chemical potentials midway between those of the film's equilibria with its two neighbouring solids. In rev-vdW-DF2's tests of this slab with Cl, CO and an adatom, a finer k-mesh than the energies' moved an energy of adsorption by up to 0.07 eV (5.8%), a wider cell (where the site was the same) by 0.02 eV (1.8%), and more held layers by 0.10 eV (8.0%), where the percentages are of those energies' mean size. The film is taken to be this form of the crystal, though it may grow in another, or be amorphous.", "method": "Plane-wave PAW DFT in our DFT code. rev-vdW-DF2 made the structures and vibrations, from starts that learned potentials proposed, and r²SCAN+rVV10, optB88-vdW and RPBE are single points on those structures. optB88-vdW is close kin to rev-vdW-DF2, so their agreement shows little. RPBE has no dispersion, so it binds large fragments too weakly, to the slab and to each other. A star marks what is adsorbed. Energies are electronic, with no zero-point energy unless they say so. PET-MAD ran with D3 dispersion. The slab is Al64Cu24, with its lowest 48 atoms held, in a cell of 1.46 nm² by 25 Å, with a dipole correction. Its k-mesh is 3×3 for structures and 3×3 for energies, which are extrapolated from a Gaussian smearing of 0.2 eV. Each energy had a search for lower electronic states. rev-vdW-DF2's also tested for a magnet, and the other methods have spin only where it found one. In a bond or a structure the slab's atoms are marked (s) and the layer's (l), and z is from the slab's highest atom under the layer alone. Atoms count as bonded within 1.22 times the sum of their covalent radii plus 0.1 Å, and hollows of different stacking aren't told apart. Wavenumbers are with the slab held still, so by the reduced mass the stretch of a bond to one of its atoms is too low, by up to about half where that atom is much the lighter. The layer is held still too, so the stretch of a heavy atom's bond to one of its light atoms can be several times too low. The layer's copies are spectators, and whatever the equation names is added to them. Every structure has that same count, which stay whole on the slab but are arranged anew, and its energy is taken against the layer alone, as its own search arranged it, which needn't be the lowest way. What is added can squeeze the spectators into the rest of a small cell, which can cost more than on a wide face at this coverage. Only a metal atom that is added, bare or in a complex, may bond to spectators, and not if one of its ligands is their like. Any other bond to one counts as another species, and so as another step. Whether such a layer would form, or last at a process's temperature, isn't tested here. Each reactant and product is at its lowest found, in a cell of its own with the whole layer. But CuI* was sought by landing the free molecule, so a lower form may lie behind a barrier. A path may pass through such a form, and the values still count from the given one.", "the_layer_alone_in_rev-vdW-DF2": {"copies_by_their_bonds": {"I to 1 Al": 5, "I to 2 Al": 3, "I to 3 Al": 2}}, "search": "The learned potential PET-MAD began 36 scans and 80 guesses with the bonds half made, tried tops in 112 further arrangements of the spectators, and refined the lowest. DFT tried 3 of its lowest paths, and a lower one may exist. Moves between sites, of the spectators too, are taken to be faster than the step.", "known_errors": ["Against 15 barriers of small molecules on Ru, Rh, Ir and NiAl, derived from measurements (three are those of functionals that match molecular beams, one of them RPBE), the mean absolute error was 0.41 eV (46% of the mean size) in rev-vdW-DF2, 0.50 (55%) in r²SCAN+rVV10, 0.35 (39%) in optB88-vdW and 0.16 (18%) in RPBE. On average rev-vdW-DF2 put the 7 from the gas 0.56 eV (77%) too low, the 5 splittings on the surface 0.29 eV (31%) too low and the 3 recombinations 0.28 eV (22%) too high. In rev-vdW-DF2, 29 differences between them of over 0.2 eV (0.87 on average) were 58% off, and 86% had the right sign. So rev-vdW-DF2 missed our pass mark (0.2 eV and 25%, with differences under 50% off and 85% right in sign). RPBE met it. Trends between faces are barely tested. No measured case had a halogen, a precursor or a large ligand, or was on Mo or a silicide.", "In all 26 whole reactions that were checked against tabulated enthalpies (of metal halides, carbonyls and RuO₄), all four methods put the way from the gaseous precursor to the film too far uphill, by a mean 1.6 to 1.9 eV a molecule (47% to 57% of the mean size). Their spread doesn't show this error, and how it's shared among the steps is unknown.", "That check is of clean faces. Among spectators only two values were checked, water's binding among O on Ru and CO's barrier to burning among O on Rh (with 0.44 of a layer, against the measured 0.5), and the mean absolute error was 0.18 eV (20% of the mean size) in rev-vdW-DF2, 0.33 (37%) in r²SCAN+rVV10, 0.18 (21%) in optB88-vdW and 0.27 (30%) in RPBE. These are too few for a pass.", "A lower arrangement may exist. A fragment that is no step's reactant has seldom had such a start.", "Of 161 random states and tops on covered faces, a search twice as long from another seed found one lower by over 0.1 eV for 29 (18%), by 1.12 eV at most, and only a higher one for 25. It found one for 1 of the 2 that had none.", "In 14 random cases with no spin in the narrower cells, VASP's r²SCAN+rVV10 gave the saddles' heights over their two ends within 0.008 eV of this program's on average (1.0% of their mean size), and 0.04 eV at worst."], "outcome": "The top is a saddle that was converged on DFT's forces, with a negative curvature along its mode. DFT relaxations from its two sides gave the structures before and after it. Those could stop at 0.05 eV/Å, so either may be a shelf and no true minimum. The saddle's mode hardly changes the reacting Cu–I distance, so it's mainly another motion, such as a turn, a slide or an approach to the slab.", "top_above_the_free_molecule_eV": {"covered": {"rev-vdW-DF2": -1.96, "r²SCAN+rVV10": -2.26, "optB88-vdW": -1.89, "RPBE": -0.83, "range": "1.43 eV, 82% of their mean size (0.37 eV without RPBE)", "signs": "agree"}, "clean": {"rev-vdW-DF2": -2.88, "r²SCAN+rVV10": -3.39, "optB88-vdW": -2.9, "RPBE": -2.13}}, "top_above_the_products_eV": {"covered": {"rev-vdW-DF2": 0.27, "r²SCAN+rVV10": 0.36, "optB88-vdW": 0.42, "RPBE": 0.2, "range": "0.22 eV, 70% of their mean size (0.15 eV without RPBE)"}, "clean": {"rev-vdW-DF2": 0.1, "r²SCAN+rVV10": 0.11, "optB88-vdW": 0.08, "RPBE": 0.08}}, "rise_of_the_top_from_the_clean_face_eV": {"rev-vdW-DF2": 0.91, "r²SCAN+rVV10": 1.13, "optB88-vdW": 1.01, "RPBE": 1.29, "range": "0.38 eV, 35% of their mean size (0.22 eV without RPBE)", "signs": "agree"}, "rates": {"about": "By transition-state theory, at kT/h over the highest in free energy of the top and the two sides, with no tunnelling, diffusion or count of equivalent paths. Where two fragments meet, a constant is per site, and is to be multiplied by both coverages. The adsorbate's atoms vibrate harmonically on a rigid slab, with imaginary modes and those under 50 cm⁻¹ raised to that, which understates the entropy of what is loosely bound. They leave out the layer's own vibrations and the entropy of its arrangements. The reactants apart have no energy here, so no rise to them is counted.", "°C": [200, 300, 400], "backward": {"rev-vdW-DF2_zero_point_change_to_the_top_eV": -0.01, "rev-vdW-DF2_prefactor_over_the_top_at_300_°C_per_s": "6.0e+12", "log10_rate_constant_per_s": {"rev-vdW-DF2": [10.1, 10.6, 10.9], "r²SCAN+rVV10": [9.0, 9.7, 10.2], "optB88-vdW": [8.4, 9.2, 9.7], "RPBE": [10.8, 11.2, 11.4], "range": [2.4, 2.0, 1.7], "range_without_RPBE": [1.7, 1.4, 1.2]}}}, "in_rev-vdW-DF2": {"apart": {"Cu*": "Cu to 6 Al and 2 Cu", "I*": "I to 3 Al"}, "along_the_path": {"before": {"eV_against_the_top_on_the_structures_mesh": -0.02, "parting_Cu1–I2_Å": 2.72, "bonded": "Cu to 5 Al and 1 Cu; I to 1 Al"}, "top": {"eV_against_the_top_on_the_structures_mesh": 0.0, "parting_Cu1–I2_Å": 2.74, "bonded": "Cu to 5 Al and 1 Cu; I to 1 Al"}, "after": {"eV_against_the_top_on_the_structures_mesh": -0.39, "parting_Cu1–I2_Å": 3.82, "bonded": "Cu to 6 Al and 2 Cu; I to 2 Al"}}, "at_the_top": {"bonds_to_the_slab_Å": {"Cu1–Al(s)": [2.44, 2.46, 2.49, 2.82, 2.83], "Cu1–Cu(s)": [2.8], "I2–Al(s)": [2.58]}, "own_bonds_Å": {"Cu1–I2": 2.74}, "bader_charge_e": -1.32, "bader_charges_e": {"Cu1": -0.79, "I2": -0.53}, "work_function_eV": {"the_layer_alone": 4.96, "with_it": 5.04}, "wavenumbers_cm-1": "42 70 77 109 139 170", "to_the_nearest_spectators_Å": ["I2–I(l) 3.55", "I2–I(l) 3.85", "I2–I(l) 4.11"], "structure_Å": "Cu1 0.00 0.00 -0.73; I2 0.65 0.85 1.79; Al(s) 1.16 -0.85 -2.73; Al(s) -0.77 1.08 -2.83; Cu(s) -0.01 -2.74 -1.31; Al(s) -1.78 2.16 -0.47; Al(s) -1.56 -1.49 0.42; Al(s) 1.93 1.99 -0.14; I(l) -1.88 -1.33 3.03; I(l) 4.36 1.37 2.68; I(l) -3.32 1.90 1.73"}}, "notes": ["CuI* has no energy on this layer, as no calculation of it there had given one."], "doubts": ["Some of these results are doubtful; see the notes after them."], "notes_on_the_results": {"doubts": ["Cu*, with the layer, moves an atom of the slab by about 1.24 Å, so it doesn't simply lie on the face as that was cut.", "Cu* has an atom of Cu sunk below the slab's outer ones, and lies 0.05 eV in rev-vdW-DF2 under its lowest pose without that. Sites under a face weren't sought, so another face's or fragment's may have been missed.", "In rev-vdW-DF2 1 of 5 starts of Cu* didn't stay as they were. The lowest of those moved an atom of the surface by 1.8 Å, 0.16 eV below the given state, which may be short-lived.", "Cu* on the clean face moves distant atoms of the slab by up to 0.63 Å, so its energy may include a change of the face itself.", "I*, with the layer, moves an atom of the slab by about 1.59 Å, so it doesn't simply lie on the face as that was cut.", "On a rigid slab the saddle has no imaginary mode, so its lowest one is left out of the rates.", "The top, with the layer, moves an atom of the slab by about 1.37 Å, so it doesn't simply lie on the face as that was cut.", "The clean face's top moves distant atoms of the slab by up to 0.51 Å, so its energy may include a change of the face itself."]}, "run_times": ["a search for a fragment's layers with the learned potential PET-MAD (104 atoms): 2,103 s on 16 vCPUs (AMD EPYC).", "anneals by molecular dynamics, and relaxations with a learned potential, and not DFT (98 atoms): 121 s on one shared H100.", "relaxations with a learned potential, and not DFT (98 atoms): 1 s on one shared H100.", "rev-vdW-DF2 relaxation of a slab in our DFT code, 5 runs (98 atoms): 152 to 540 s each on 16 vCPUs (AMD EPYC, Intel Xeon).", "rev-vdW-DF2 single point on a slab in our DFT code, with a search for lower electronic states, 4 runs (98 to 100 atoms): 34 to 468 s each on 16 vCPUs (AMD EPYC, Intel Xeon).", "a search for a fragment's poses with the learned potential PET-MAD (90 atoms): 258 s on 16 vCPUs (AMD EPYC).", "a search for a step's saddles with the learned potential PET-MAD, 2 runs (90 to 100 atoms): 556 to 1,814 s each on 16 vCPUs (AMD EPYC, Intel Xeon).", "a search for a fragment's poses among spectators with the learned potential PET-MAD (100 atoms): 688 s on 16 vCPUs (Intel Xeon).", "rev-vdW-DF2 search for a saddle and its ends in our DFT code, with the learned potential PET-MAD choosing the steps (100 atoms): 1,439 s on 16 vCPUs (AMD EPYC).", "r²SCAN+rVV10 single point on a slab in our DFT code, with a search for lower electronic states, 2 runs (98 to 100 atoms): 141 to 150 s each on 16 vCPUs (AMD EPYC).", "optB88-vdW single point on a slab in our DFT code, with a search for lower electronic states, 2 runs (98 to 100 atoms): 58 to 175 s each on 16 vCPUs (AMD EPYC, Intel Xeon).", "RPBE single point on a slab in our DFT code, with a search for lower electronic states, 2 runs (98 to 100 atoms): 36 to 56 s each on 16 vCPUs (AMD EPYC, Intel Xeon).", "rev-vdW-DF2 force constants of an adsorbate by finite differences in our DFT code (100 atoms): 523 s on 16 vCPUs (Intel Xeon)."]}